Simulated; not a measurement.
{"formula": "In7GaO12", "space_group": "C2/c", "property": "phonon spectrum", "method": {"name": "harmonic phonons by finite displacements in r²SCAN", "program": "The DFT code for the forces and phonopy 4.13 for the interpolation, with our own scripts for the force constants and sums", "known_error": "In our tests of r²SCAN on insulators without moments, the highest optical frequency at Γ, without any longitudinal shift, was typically 1.3% from the measured one (91 crystals) and the entropy at 298 K 1.2% (62), with nine in ten within about 6 and 4%, but one soft polar mode was 30% too low."}, "notes": ["The force constants are from frozen waves at 6 distinct wavevectors, on a superlattice that is at least 17 Å across.", "The LO–TO splitting is from Born charges and ε∞ found by perturbation theory with r²SCAN.", "The sums over the modes are given whether or not the crystal survives to each temperature, and leave out anharmonicity and thermal expansion.", "An instability between the calculated wavevectors could be missed, as could a weak one to a uniform strain.", "The Debye temperature is that of a Debye spectrum with the same mean frequency, and can lie far from the usual one, which rests on the sound waves.", "The dispersion's lines are in the reciprocal axes of the conventional cell, and run from Γ up to the wave that doubles the primitive cell. A point with * is interpolated, which is least sure for the lowest branches, and can make a real mode imaginary. At ζ = 0 the longitudinal modes have their shift for that direction. Only the lowest and the highest modes are listed, and … stands for the rest.", "Wavevectors q are in the reciprocal axes of the conventional cell.", "The remaining notes are on the crystal's structure and ground state.", "The gap of an oxide of Zn, Cd, In or tetravalent Sn in r²SCAN is often half the real one."], "values": {"has_imaginary_modes": false, "highest_frequency_cm-1": 639, "optical_frequencies_at_gamma_cm-1": [98, 105, 108, 109, 109, 109, 115, 118, 120, 121, 121, 125, 125, 133, 135, 140, 149, 149, 151, 154, 155, 155, 156, 160, 160, 166, 167, 180, 183, 191, 200, 201, 205, 208, 211, 215, 216, 216, 218, 225, 228, 239, 268, 270, 276, 283, 290, 296, 297, 300, 306, 310, 311, 317, 320, 324, 328, 330, 335, 342, 348, 359, 365, 367, 368, 370, 372, 374, 381, 382, 384, 386, 388, 388, 392, 403, 408, 409, 410, 415, 435, 437, 448, 456, 460, 464, 469, 470, 470, 473, 474, 474, 500, 510, 513, 513, 517, 527, 531, 533, 538, 545, 556, 557, 567, 570, 590, 592, 592, 595, 603, 604, 615, 619, 628, 636, 637], "frequencies_at_zone_boundary_cm-1": {"q = (1/2, 1/2, 1/2)": [67, 69, 72, 74, 90, 93, 106, 107, 110, 113, 115, 116, 119, 120, 126, 131, 132, 137, 138, 139, 142, 142, 146, 147, 148, 153, 160, 160, 167, 167, 172, 175, 190, 192, 201, 201, 205, 205, 224, 231, 233, 243, 245, 245, 250, 250, 259, 261, 289, 292, 295, 296, 305, 309, 311, 313, 319, 322, 331, 332, 340, 344, 346, 349, 353, 356, 357, 364, 368, 374, 376, 377, 379, 388, 388, 395, 396, 398, 401, 406, 415, 420, 430, 432, 437, 439, 443, 447, 458, 461, 475, 477, 485, 489, 492, 497, 514, 517, 522, 526, 534, 542, 547, 549, 555, 561, 568, 570, 578, 583, 588, 598, 600, 601, 606, 610, 628, 628, 638, 639], "q = (1/2, 1/2, 0)": [68, 69, 71, 75, 88, 95, 104, 107, 110, 111, 116, 117, 118, 123, 131, 131, 132, 138, 138, 140, 141, 141, 142, 146, 150, 154, 158, 161, 164, 170, 173, 176, 187, 195, 195, 202, 205, 209, 221, 235, 235, 239, 244, 247, 248, 252, 256, 263, 281, 292, 296, 300, 304, 307, 312, 319, 320, 327, 330, 332, 334, 342, 349, 350, 351, 354, 356, 362, 374, 374, 376, 378, 381, 381, 383, 394, 396, 398, 405, 410, 415, 424, 428, 430, 437, 438, 445, 448, 454, 460, 476, 477, 482, 491, 493, 498, 514, 517, 524, 527, 533, 533, 546, 552, 555, 560, 570, 571, 580, 583, 590, 596, 597, 603, 606, 610, 627, 633, 636, 638], "q = (0, 0, 1/2)": [68, 68, 74, 74, 91, 91, 109, 109, 112, 112, 114, 114, 121, 121, 129, 129, 133, 133, 140, 140, 142, 142, 145, 145, 148, 148, 160, 160, 167, 167, 177, 177, 191, 191, 202, 202, 203, 203, 229, 229, 238, 238, 242, 242, 251, 251, 258, 258, 289, 289, 293, 293, 308, 308, 314, 314, 323, 323, 327, 327, 345, 345, 349, 349, 355, 355, 360, 360, 371, 371, 376, 376, 380, 380, 391, 391, 396, 396, 410, 410, 418, 418, 426, 426, 440, 440, 447, 447, 462, 462, 476, 476, 490, 490, 494, 494, 515, 515, 526, 526, 532, 532, 547, 547, 560, 560, 569, 569, 581, 581, 595, 595, 601, 601, 607, 607, 627, 627, 638, 638], "q = (1, 0, 1/2)": [69, 69, 72, 72, 91, 91, 108, 108, 108, 108, 115, 115, 121, 121, 127, 127, 137, 137, 138, 138, 142, 142, 148, 148, 156, 156, 158, 158, 168, 168, 170, 170, 190, 190, 198, 198, 209, 209, 227, 227, 235, 235, 246, 246, 252, 252, 261, 261, 288, 288, 296, 296, 310, 310, 313, 313, 323, 323, 331, 331, 336, 336, 348, 348, 357, 357, 362, 362, 368, 368, 380, 380, 383, 383, 390, 390, 394, 394, 407, 407, 419, 419, 429, 429, 440, 440, 444, 444, 455, 455, 475, 475, 486, 486, 495, 495, 518, 518, 524, 524, 538, 538, 548, 548, 561, 561, 565, 565, 583, 583, 589, 589, 604, 604, 610, 610, 629, 629, 638, 638], "q = (1, 0, 0)": [86, 88, 89, 90, 91, 94, 94, 95, 100, 103, 104, 106, 111, 113, 117, 120, 120, 123, 128, 128, 151, 157, 158, 158, 161, 162, 163, 164, 174, 179, 180, 181, 184, 189, 209, 210, 210, 211, 213, 222, 229, 229, 237, 249, 251, 253, 262, 264, 278, 286, 292, 309, 316, 317, 319, 320, 328, 328, 331, 336, 336, 341, 345, 345, 346, 351, 352, 360, 361, 374, 376, 382, 383, 388, 390, 390, 394, 398, 400, 401, 402, 404, 413, 416, 419, 438, 438, 445, 450, 451, 475, 478, 486, 488, 489, 497, 512, 517, 518, 542, 548, 548, 553, 554, 558, 559, 571, 581, 585, 586, 587, 589, 593, 610, 613, 613, 619, 631, 636, 638]}, "dispersion_cm-1": {"(ζ, 0, 0)": {"ζ = 0": [0, 0, 0, 98, 105, 108, 109, 109, 109, 115, 118, 120, 121, 121, 125, 125, 133, 135, "…", 619, 623, 628, 636, 637], "ζ = 1/2*": [49, 50, 95, 97, 98, 99, 101, 102, 105, 107, 111, 113, 117, 118, 121, "…", 618, 625, 629, 637, 638], "ζ = 1": [86, 88, 89, 90, 91, 94, 94, 95, 100, 103, 104, 106, 111, 113, 117, "…", 613, 619, 631, 636, 638]}, "(0, ζ, 0)": {"ζ = 0": [0, 0, 0, 98, 105, 108, 109, 109, 109, 115, 118, 120, 121, 121, 125, 125, 133, "…", 615, 628, 629, 636, 637], "ζ = 1/2*": [48, 51, 96, 96, 97, 98, 100, 104, 104, 106, 112, 116, 118, 119, 123, "…", 615, 625, 633, 636, 638], "ζ = 1": [86, 88, 89, 90, 91, 94, 94, 95, 100, 103, 104, 106, 111, 113, 117, "…", 613, 619, 631, 636, 638]}, "(0, 0, ζ)": {"ζ = 0": [0, 0, 0, 98, 105, 108, 109, 109, 109, 115, 118, 120, 121, 121, 125, 125, 133, 135, "…", 619, 621, 628, 636, 637], "ζ = 1/4*": [36, 36, 69, 91, 99, 100, 104, 108, 109, 112, 115, 119, 121, 122, 127, "…", 614, 623, 630, 637, 638], "ζ = 1/2": [68, 68, 74, 74, 91, 91, 109, 109, 112, 112, 114, 114, 121, 121, 129, 129, 133, 133, 140, 140, 142, 142, 145, 145, 148, 148, 160, 160, 167, 167, "…", 595, 595, 601, 601, 607, 607, 627, 627, 638, 638]}}, "density_of_states": {"bin_width_cm-1": 40, "percent_of_modes": [0, 2, 8, 12, 7, 6, 5, 7, 8, 9, 6, 6, 5, 6, 6, 6]}, "mean_frequency_cm-1": 333, "mean_frequency_by_element_cm-1": {"In": 177, "Ga": 208, "O": 434}, "debye_temperature_of_the_mean_frequency_K": 639, "widest_gap_cm-1": 0, "zero_point_energy_meV_per_atom": 61.9, "vibrational_free_energy_meV_per_atom": {"50 K": 62, "100 K": 60, "200 K": 51, "298 K": 34, "600 K": -54, "1000 K": -228}, "vibrational_entropy_J_per_K_mol_atoms": {"50 K": 1.2, "100 K": 4.7, "200 K": 12.9, "298 K": 20.0, "600 K": 35.3, "1000 K": 47.6}, "isochoric_heat_capacity_J_per_K_mol_atoms": {"50 K": 2.8, "100 K": 8.0, "200 K": 15.8, "298 K": 19.7, "600 K": 23.4, "1000 K": 24.4}, "isochoric_specific_heat_at_298_K_J_per_g_K": 0.37, "mean_on_site_force_constant_N_per_m": {"In": 269, "Ga": 208, "O": 192}, "rms_displacement_along_one_axis_at_298_K_Å": {"In": 0.064, "Ga": 0.067, "O": 0.073}, "rms_displacement_along_one_axis_at_0_K_Å": {"In": 0.032, "Ga": 0.037, "O": 0.053}, "rms_displacement_by_axis_at_298_K_Å": {"In": {"a": 0.064, "b": 0.064, "c": 0.064}, "Ga": {"a": 0.063, "b": 0.066, "c": 0.065}, "O": {"a": 0.073, "b": 0.073, "c": 0.073}}}, "structure": {"cell": {"a": 14.171, "b": 10.045, "c": 10.043, "beta": 134.84}, "sites": [["In", "4a", 0, 0, 0], ["In", "4e", 0, 0.2204, 0.25], ["In", "4e", 0, 0.7093, 0.25], ["In", "8f", 0.2148, 0.2512, 0.7178], ["In", "8f", 0.2446, 0.4973, 0.5299], ["Ga", "4b", 0, 0.5, 0], ["O", "8f", 0.0841, 0.3729, 0.4545], ["O", "8f", 0.098, 0.1341, 0.7419], ["O", "8f", 0.1269, 0.3665, 0.0392], ["O", "8f", 0.1336, 0.4155, 0.7617], ["O", "8f", 0.1346, 0.1396, 0.2293], ["O", "8f", 0.1398, 0.0983, 0.5065]], "relaxed_in": "r²SCAN", "starting_structure": "an ordered model of a disordered alloy, made by putting other elements into a structure from the Materials Project or the Crystallography Open Database and relaxing it with the learned potential PET-OMat"}, "ground_state": {"method": "r²SCAN", "program": "dft", "energy_above_hull_meV_per_atom": 19, "magnetic_order": "none"}, "notes_on_the_results": {"notes": ["The optical frequencies at Γ are without the shift of the longitudinal modes, which takes none above the highest.", "The zone's boundary is listed only where a wave doubles the cell. The softest mode there has 81% of its kinetic energy on In and 14% on O. In moves furthest.", "The spectrum has no gap wider than 6 cm⁻¹."]}, "run_times": {"this_property": ["r²SCAN single point, 284 runs: from 23 s (40 atoms, 4×4×4 k-mesh) to 3.0 min (80 atoms, 32 k-points) on 16 vCPUs, summing to 4.9 h.", "r²SCAN DFPT permittivity and Born charges with their ground state (40 atoms, 3×3×3 k-mesh, further k-points of its own for the field's response): 5.6 min on 16 vCPUs (AMD EPYC).", "phonopy, phonon spectrum and thermal properties from given force constants (40 atoms): 15 s on 4 vCPUs (AMD EPYC).", "phonopy, phonon density of states from given force constants (40 atoms): 7 s on 4 vCPUs (AMD EPYC).", "phonopy, phonon dispersion from given force constants (40 atoms): 2 s on 4 vCPUs (AMD EPYC).", "Together these used 80 vCPU-hours."]}}